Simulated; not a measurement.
{"formula": "BaSrCu2Se2F2", "space_group": "P4mm", "property": "Seebeck coefficient against doping and temperature", "of": {"carriers": "holes"}, "method": {"name": "Boltzmann equation at a constant relaxation time, on HSE06's bands with spin–orbit coupling, as our own script fitted them to its levels and r²SCAN's", "program": "The DFT code and BoltzTraP2 26.3.1", "known_error": "In our only tests with gaps over 1 eV in r²SCAN, on three oxides and TiCoSb, whose gaps reach 2.2 eV, it fell short of all 14 measured coefficients, typically by a third. Our checks add no k-points between the lines that a note describes, so a value can occasionally be off by several times what they show, above all where many bands cross near an edge, as in a supercell."}, "notes": ["Each mass is that of one parabolic band with as many holes and the same conductivity or Seebeck coefficient.", "While one sign of carrier conducts, the coefficient depends on how the relaxation time changes with energy, and not on its length. The second set of values has scattering in proportion to the density of states, which in doped crystals missed measurements by more, nearly always falling short, and sometimes had the wrong sign.", "Doping only moves the Fermi level in the static crystal's bands, which is crude at 10²¹ per cm³. Phonon drag and polarons are left out, and whether the crystal can be so doped or so heated isn't calculated.", "The remaining notes are on the crystal's structure and ground state.", "r²SCAN puts Cu's and Ag's filled d levels too high, so such a compound's gap is typically 0.6 to 1.1 eV too narrow, and can close."], "caution": "Some of these results are doubtful; see the notes after them.", "structure": {"cell": {"a": 4.134, "c": 9.022}, "sites": [["Ba", "1a", 0, 0, 0], ["Sr", "1b", 0.5, 0.5, 0.3323], ["Cu", "2c", 0.5, 0, 0.659], ["Se", "1a", 0, 0, 0.501], ["Se", "1b", 0.5, 0.5, 0.8199], ["F", "2c", 0.5, 0, 0.1803]], "relaxed_in": "r²SCAN", "starting_structure": "a calculated one from the Open Quantum Materials Database"}, "values": {"net_doping_per_cm3": [1e+18, 1e+19, 1e+20, 1e+21], "seebeck_coefficient_microvolt_per_K": {"300 K": [536, 339, 157, 60], "600 K": [642, 444, 254, 100], "900 K": [700, 502, 307, 130]}, "seebeck_coefficient_with_scattering_by_density_of_states_microvolt_per_K": {"300 K": [492, 296, 113, 43], "600 K": [582, 384, 195, 70], "900 K": [642, 444, 251, 94]}, "seebeck_coefficient_by_axis_microvolt_per_K": {"a": {"300 K": [537, 340, 157, 60], "600 K": [642, 444, 254, 100], "900 K": [700, 502, 307, 130]}, "c": {"300 K": [null, null, null, null], "600 K": [null, null, null, null], "900 K": [null, null, null, null]}}, "conductivity_over_relaxation_time_1e18_per_ohm_m_s": {"300 K": [0.03, 0.3, 2.7, 23], "600 K": [0.025, 0.25, 2.5, 22], "900 K": [0.023, 0.23, 2.3, 21]}, "conductivity_over_relaxation_time_by_axis_1e18_per_ohm_m_s": {"a": {"300 K": [0.045, 0.44, 4.1, 34], "600 K": [0.038, 0.38, 3.7, 33], "900 K": [0.035, 0.35, 3.4, 32]}, "c": {"300 K": [null, null, null, null], "600 K": [null, null, null, null], "900 K": [null, null, null, null]}}, "fermi_level_below_the_valence_band_top_eV": {"300 K": [-0.1, -0.04, 0.04, 0.2], "600 K": [-0.26, -0.14, -0.01, 0.19], "900 K": [-0.44, -0.26, -0.08, 0.17]}, "conductivity_mass_in_electron_masses": {"300 K": [0.94, 0.95, 1.0, 1.2], "600 K": [1.1, 1.1, 1.1, 1.3], "900 K": [1.2, 1.2, 1.2, 1.3]}, "seebeck_mass_in_electron_masses": {"300 K": [1.4, 1.4, 1.4, 2.0], "600 K": [1.6, 1.6, 1.6, 1.8], "900 K": [1.7, 1.7, 1.7, 1.7]}, "highest_power_factor_over_relaxation_time_1e10_W_per_m_K2_s": {"300 K": 8.7, "600 K": 24, "900 K": 37}, "doping_at_that_power_factor_per_cm3": {"300 K": 8e+20, "600 K": 7e+20, "900 K": 7e+20}, "seebeck_coefficient_at_that_power_factor_microvolt_per_K": {"300 K": 71, "600 K": 126, "900 K": 155}, "with_a_coefficient_of_at_least_100_microvolt_per_K": {"highest_power_factor_over_relaxation_time_1e10_W_per_m_K2_s": {"300 K": 6.9}, "doping_at_that_power_factor_per_cm3": {"300 K": 3e+20}, "seebeck_coefficient_at_that_power_factor_microvolt_per_K": {"300 K": 101}}, "gap_of_these_bands_eV": 2.46}, "ground_state": {"method": "r²SCAN", "program": "dft", "energy_above_hull_meV_per_atom": 6, "magnetic_order": "none"}, "notes_on_the_results": {"notes": ["The bands are r²SCAN's, corrected by a fit to HSE06's own levels at 52 k-points. Near the edges the fit misses a point that is left out of it by about 9 meV, on average.", "The bands have a gap of 2.46 eV, against a gap of 1.76 eV in r²SCAN with spin–orbit coupling.", "Within 0.3 eV of their top, the valence bands have maxima at Γ (one valley) and at Γ (one valley, 0.14 eV lower).", "The sums count the calculated bands' states within 1.2 eV of the band edges, with BoltzTraP2's limit on the Fermi function's argument (fd._FD_XMAX) set to 60. For the second set, our script finds the mean squared velocity at each energy in bins of 0.005 meV, on up to eight randomly shifted k-meshes.", "BoltzTraP2 interpolated the bands from 388 k-points that symmetry leaves distinct, and misses further points near the edges by about 1 meV. The crystal's lattice planes lie up to 9.0 Å apart, so each k-point near a band edge was put on a line of 16 across the zone, at right angles to those planes. As a check, the sums were repeated with lines of half as many, and with a Fourier series that is smoother from one line to the next, each time with other random shifts. That changes the given tables of Seebeck coefficients and conductivities by 1% or less, with a coefficient's size taken as at least 86 μV/K and at most 500. The values along an axis are null wherever it conducts under 2% as well as the best, since the fit's errors of a few meV can exceed the bands' own dispersion along it.", "The values without an axis are for grains of all orientations side by side. It can conduct under 5% as well along c as it does at best, so the coefficient there is of little use.", "The highest power factor is sought among the dopings of 10¹⁷ to 10²¹ per cm³ that give the coefficient the carriers' own sign, and leave the Fermi level within 0.5 eV of the gap. At 300 K its coefficient is under 100 μV/K in size, so the carriers' own conduction of heat would leave a poor thermoelectric."]}, "run_times": {"this_property": ["r²SCAN+SOC single point with band energies, 3 runs (8 atoms, 64 k-points): from 9 s (bands at 40 k-points) to 40 s (bands at 62 k-points) on 16 vCPUs, summing to 58 s.", "r²SCAN+SOC single point with band energies, 2 runs (8 atoms, 64 k-points): 38 s (bands at 10 k-points) and 50 s (bands at 13 k-points) on 4 vCPUs (Intel Xeon).", "Gaussian-process model of a hybrid's correction to the bands, 4 runs: 1 to 2 s each on 4 vCPUs (AMD EPYC), summing to 6 s.", "HSE06+SOC single point with band energies, 3 runs (8 atoms, 32 k-points, light settings): from 80 s (bands at 18 k-points) to 2.5 min (bands at 12 k-points) on 16 vCPUs (Intel Xeon), summing to 6.4 min.", "r²SCAN+SOC single point with band energies, 2 runs (8 atoms, 64 k-points, bands at 126 k-points): 29 to 36 s each on 16 vCPUs (Intel Xeon).", "BoltzTraP2, band interpolation and Boltzmann transport, 3 runs (8 atoms, 16 bands): from 24 s (216 irreducible k-points) to 25 s (388 irreducible k-points) on 4 vCPUs (Intel Xeon), summing to 74 s.", "BoltzTraP2, band interpolation and search for valleys (8 atoms, 16 bands, 142 irreducible k-points): 3 s on 4 vCPUs (Intel Xeon).", "Together these used 2.4 vCPU-hours."]}}